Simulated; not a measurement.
{"formula": "RbTlCu2I4", "space_group": "I222", "property": "spin–orbit splittings at the band edges", "method": {"name": "r²SCAN with spin–orbit coupling", "program": "dft", "known_error": "In our tests on 11 semiconductors with no atom heavier than tellurium, r²SCAN's split-off energies were typically 5% under the measured ones (in Carrier and Wei, arXiv:cond-mat/0403409), while its gaps are usually too narrow, and its spin splittings have had only one test against measurement (Sakano et al., arXiv:1205.3005)."}, "notes": ["The bands, and so the gap, were made self-consistent with spin–orbit coupling, with no atom moved.", "Coordinates of k are in the reciprocal axes of the conventional cell.", "The remaining notes are on the crystal's structure and ground state.", "r²SCAN binds monovalent Cu in halides too weakly against divalent Cu and the metal, by 0.3 to 0.5 eV for each Cu atom in our tests against measurement. So it makes the real CuCl, CuBr and CuI unstable, and halides with less Cu too stable.", "r²SCAN+rVV10 puts Cu's and Ag's filled d levels too high, so such a compound's gap is typically 1 to 2 eV too narrow, and can close.", "With spin–orbit coupling a gap in r²SCAN+rVV10 is usually too narrow, so it needn't be nearer the real one than the gap without."], "structure": {"cell": {"a": 8.316, "b": 8.515, "c": 8.254}, "sites": [["Rb", "2a", 0, 0, 0], ["Tl", "2c", 0, 0, 0.5], ["Cu", "4j", 0, 0.5, 0.1534], ["I", "8k", 0.2029, 0.3052, 0.7797]], "relaxed_in": "r²SCAN+rVV10", "starting_structure": "a calculated one from the Alexandria database"}, "values": {"r²SCAN_gap_without_the_coupling_eV": 2.69, "r²SCAN_gap_with_the_coupling_eV": 2.14, "valence_top_at": "near k = (0, 0.67, 0)", "conduction_bottom_at": "near k = (0, 0, 0.85)", "valence_spin_splitting_meV": 130, "conduction_spin_splitting_meV": 260, "conduction_spin_splitting_coefficient_α_eV_Å": 1.3}, "ground_state": {"method": "r²SCAN+rVV10", "program": "dft", "energy_above_hull_meV_per_atom": 86, "magnetic_order": "none"}, "notes_on_the_results": {"notes": ["Without the coupling, neither edge is a threefold level that lies clear of the other bands, so no split-off energy is given.", "Spins at the valence edge: the band's two branches lie 128 meV apart, with their spins along [0 1 0]. The edge is a valley away from the k-points at which time reversal makes them meet, so it has no linear coefficient. Of such points the band comes nearest to the edge at the zone-boundary point k = (0, 1, 0), 69 meV lower, near which its branches part by 2αk, with α of 0.51 eV Å along [1 0 0], 0.31 along [0 1 0], and next to nothing at right angles to both.", "Spins at the conduction edge: the band's two branches lie 259 meV apart. The edge lies 0.111 Å⁻¹ from the zone-boundary point k = (0, 1, 0), where time reversal makes them meet, and 81 meV lower than the band there. Near that point they part by 2αk, with a linear coefficient α of 1.34 eV Å along [0 0 1], 1.13 along [0 1 0], and 0.27 at right angles to both. The spins keep mostly to one axis, along [0 1 0]. Their component along it makes up 91% of their squared length, with each direction of k weighted by its splitting squared. But the spin–orbit field that splits the branches keeps less to one axis than the spins do, since they follow it more fully along some axes than along others. The field's share, which is the largest α² over the sum of α² along α's three principal axes, is 57%, and counts as the overall share. Rashba's pattern makes up 0% of the spins' squared length, with the same weights."]}, "run_times": {"this_property": ["r²SCAN single point, 2 runs (8 atoms): 9 s (32 k-points) and 31 s (5×5×5 k-mesh) on 4 vCPUs (Intel Xeon).", "r²SCAN single point with band energies, 3 runs (8 atoms, 32 k-points): from 30 s (bands at 56 k-points) to 63 s (bands at 35 k-points) on 4 vCPUs (Intel Xeon), summing to 2.2 min.", "r²SCAN+SOC single point with band energies (8 atoms, 32 k-points, with a search for the band edges over many further k-points): 69 s on 16 vCPUs (Intel Xeon).", "Together these used 30 vCPU-minutes."]}}